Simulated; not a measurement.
{"formula": "RbMgAuSe2", "space_group": "Cmme", "property": "Bader charges", "method": {"name": "r²SCAN+rVV10, with Bader's analysis of the density", "program": "our DFT code", "known_error": "In our tests on over 100 crystals, our DFT code's and VASP's mean charges of an element differed by 0.01 e in the median, and by about 0.3 e at most, in perchlorates, where our DFT code's match a calculation with all the electrons."}, "notes": ["A Bader charge is not an oxidation state: in a salt it's usually smaller, and in an alloy it also counts how the atoms share the space.", "Our own script averages the atoms' charges, and gives any maximum of the density on a bond between two like atoms of a non-metal or metalloid to those atoms.", "The values leave out spin–orbit coupling.", "The remaining notes are on the crystal's structure and ground state.", "The gap in r²SCAN+rVV10 is typically 20 to 30% too narrow, by our tests.", "With spin–orbit coupling a gap in r²SCAN+rVV10 is usually too narrow, so it needn't be nearer the real one than the gap without."], "values": {"mean_charges_e": {"Rb": 0.83, "Mg": 1.65, "Au": -0.16, "Se": -1.16}, "mean_basin_volumes_Å3": {"Rb": 28.7, "Mg": 6.4, "Au": 28.2, "Se": 37.4}}, "structure": {"cell": {"a": 6.44, "b": 14.193, "c": 6.039}, "sites": [["Rb", "4g", 0, 0.25, 0.2835], ["Mg", "4a", 0.25, 0, 0], ["Au", "4d", 0, 0, 0.5], ["Se", "8m", 0, 0.1158, 0.7975]], "relaxed_in": "r²SCAN+rVV10", "starting_structure": "a calculated one from the Alexandria database"}, "ground_state": {"method": "r²SCAN+rVV10", "program": "our DFT code", "energy_above_hull_meV_per_atom": 0, "magnetic_order": "none"}, "run_times": {"this_property": ["Our DFT code, r²SCAN+rVV10 single point with Bader charges (10 atoms, 144 k-points): 18 s on 4 vCPUs (AMD EPYC)."]}}